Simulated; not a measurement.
{"formula": "PbZr(PO4)2", "space_group": "C2/m", "property": "refractive index and optical absorption", "method": {"name": "r²SCAN with spin–orbit coupling, by independent particles, with the shift that would give HSE06's gap without the coupling, and without excitons, local fields or phonons", "program": "dft", "known_error": "In our tests it missed 15 measured gaps of compounds of Tl, Pb or Bi by 0.4 eV on average, mostly too low, and eight refractive indices were 4% too high."}, "notes": ["Each transition is smeared by 0.1 eV, which limits how well an onset is placed.", "The remaining notes are on the crystal's structure and ground state.", "The gap in r²SCAN is typically 20 to 30% too narrow, by our tests.", "With spin–orbit coupling a gap in r²SCAN is usually too narrow, so it needn't be nearer the real one than the gap without."], "structure": {"cell": {"a": 8.405, "b": 5.359, "c": 7.577, "beta": 91.63}, "sites": [["Pb", "2a", 0, 0, 0], ["Zr", "2c", 0, 0, 0.5], ["P", "4i", 0.3603, 0, 0.7295], ["O", "4i", 0.2324, 0, 0.5807], ["O", "4i", 0.2968, 0, 0.9133], ["O", "8j", 0.0348, 0.2646, 0.299]], "relaxed_in": "r²SCAN", "starting_structure": "a calculated one, made by putting other elements into a structure from the Materials Project or the Crystallography Open Database and relaxing it with the learned potential PET-OMat"}, "values": {"refractive_index_at_long_wavelengths": 1.81, "electronic_permittivity": 3.26, "refractive_index_at_589_nm": 1.84, "refractive_index_at_589_nm_by_polarisation": {"along b": 1.79, "at 20° from a": 1.84, "at 22° from c": 1.87}, "birefringence_at_long_wavelengths": 0.069, "birefringence_at_589_nm": 0.075, "abbe_number": 38, "onset_of_direct_absorption_at_1_per_μm_eV": 5.5, "onset_above_band_gap_eV": 0.12, "onset_of_direct_absorption_at_10_per_μm_eV": 5.56, "direct_absorption_at_589_nm_per_μm": 0, "efficiency_of_an_ideal_solar_cell_0.5_μm_thick_by_direct_absorption_percent": 0.0}, "ground_state": {"method": "r²SCAN", "program": "dft", "energy_above_hull_meV_per_atom": 19, "magnetic_order": "none"}, "notes_on_the_results": {"notes": ["Every transition is moved up by 1.11 eV, which without the coupling would make the least direct gap 5.88 eV, as in HSE06. The coupling narrows r²SCAN's least direct gap by 0.38 eV, to 4.40 eV, which the shift makes 5.50 eV. It narrows r²SCAN's band gap by 0.35 eV, and the same change turns the 5.73 eV in HSE06 into 5.38 eV.", "All polarisations reach 1 per μm together, at 5.50 eV.", "Up to 13 eV, the mean ε₂, smoothed by 0.1 eV, has peaks of 1.8 at 5.8 eV, 4.1 at 7.6 eV, 3.1 at 8.4 eV and 3.1 at 12.1 eV.", "Without the coupling, by the same functional and shift, absorption would reach 1 per μm at 5.88 eV, which is 0.15 eV above its band gap of 5.73 eV; the spread between polarisations would be 0.25 eV; the index at 589 nm would be 1.82; the Abbe number would be 41.6; a film's efficiency would be 0.0%.", "The remaining notes are on the crystal's structure and ground state.", "Another structure of this formula, one built by analogy with a form of PbSnP₂O₈, in space group P2_1/c, lies 19 meV per atom below the crystal."]}, "run_times": {"this_property": ["r²SCAN single point, 2 runs (12 atoms): 5 s (48 k-points) and 10 s (240 k-points) on 4 vCPUs (AMD EPYC).", "HSE06 single point with band energies (12 atoms, 36 k-points, bands at 3 k-points): 6 s on 16 vCPUs (AMD EPYC).", "r²SCAN+SOC single point with band energies (12 atoms, 48 k-points, with a search for the band edges over many further k-points): 6 s on 16 vCPUs (AMD EPYC).", "r²SCAN+SOC single point with independent-particle optics (12 atoms, 108 k-points, 2,916-point k-mesh for the optics, 168 bands): 4.2 min on 16 vCPUs (AMD EPYC).", "r²SCAN single point with independent-particle optics (12 atoms, 108 k-points, 2,916-point k-mesh for the optics, 84 bands): 34 s on 16 vCPUs (AMD EPYC).", "r²SCAN single point with independent-particle optics (12 atoms, 96 k-points, 48-point k-mesh for the optics, 84 bands, k·p interpolation between the k-points): 23 s on 4 vCPUs (AMD EPYC).", "Together these used 83 vCPU-minutes."]}}